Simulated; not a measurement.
{"fragment": "CHOH", "formula": "CH2O", "covered_by": "PF3*, 4 in the cell, or 3.6 a nm²", "face": "Mo(110)", "about": "Part of a network of reactions for the thermal atomic layer deposition of Mo on itself. The slab was cut from the crystal at rev-vdW-DF2's lattice (a = 3.149 Å), and is 6.7 Å thick, with its lowest 50% of atoms held. In rev-vdW-DF2's tests of this slab with Cl, CO and an adatom, a finer k-mesh than the energies' moved an energy of adsorption by up to 0.03 eV (1.5%), a wider cell (where the site was the same) by 0.02 eV (0.8%), and more held layers by 0.02 eV (0.9%), where the percentages are of those energies' mean size. ", "method": "Plane-wave PAW DFT in our DFT code. rev-vdW-DF2 made the structures and vibrations, from starts that learned potentials proposed, and r²SCAN+rVV10, optB88-vdW and RPBE are single points on those structures. optB88-vdW is close kin to rev-vdW-DF2, so their agreement shows little. RPBE has no dispersion, so it binds large fragments too weakly, to the slab and to each other. A star marks what is adsorbed. Energies are electronic, with no zero-point energy unless they say so. PET-MAD ran with D3 dispersion. The slab is Mo64, with its lowest 32 atoms held, in a cell of 1.12 nm² by 22.5 Å, with a dipole correction. Its k-mesh is 2×2 shifted for structures and 3×3 for energies, which are extrapolated from a Gaussian smearing of 0.2 eV. Each energy had a search for lower electronic states. rev-vdW-DF2's also tested for a magnet, and the other methods have spin only where it found one. In a bond or a structure the slab's atoms are marked (s) and the layer's (l), and z is from the slab's highest atom under the layer alone. Atoms count as bonded within 1.22 times the sum of their covalent radii plus 0.1 Å, and hollows of different stacking aren't told apart. Wavenumbers are with the slab held still, so by the reduced mass the stretch of a bond to one of its atoms is too low, by up to about half where that atom is much the lighter. The layer is held still too, so the stretch of a heavy atom's bond to one of its light atoms can be several times too low. The layer's copies are spectators, and whatever the equation names is added to them. Every structure has that same count, which stay whole on the slab but are arranged anew, and its energy is taken against the layer alone, as its own search arranged it, which needn't be the lowest way. What is added can squeeze the spectators into the rest of a small cell, which can cost more than on a wide face at this coverage. Only a metal atom that is added, bare or in a complex, may bond to spectators, and not if one of its ligands is their like. Any other bond to one counts as another species, and so as another step. Whether such a layer would form, or last at a process's temperature, isn't tested here.", "the_layer_alone_in_rev-vdW-DF2": {"copies_by_their_bonds": {"P to 2 Mo": 4}}, "known_errors": ["Against 9 binding energies of H, O and small molecules on Ru, Rh and Ir, derived from measurements, the mean absolute error was 0.33 eV (29% of the mean size) in rev-vdW-DF2, 0.49 (43%) in r²SCAN+rVV10, 0.33 (29%) in optB88-vdW and 0.29 (25%) in RPBE. In rev-vdW-DF2, all of them were too strong. RPBE's error is mostly that of NH₃ and two alkanes, which it binds too weakly or not at all. In rev-vdW-DF2, 7 differences between them of over 0.2 eV (0.61 on average) were 25% off, and 100% had the right sign. So rev-vdW-DF2 missed our pass mark (0.2 eV and 25%, with differences under 50% off and 85% right in sign). Trends between faces are barely tested. No measured case had a halogen, a precursor or a large ligand, or was on Mo or a compound.", "That check is of clean faces. Among spectators only two values were checked, water's binding among O on Ru and CO's barrier to burning among O on Rh (with 0.44 of a layer, against the measured 0.5), and the mean absolute error was 0.18 eV (20% of the mean size) in rev-vdW-DF2, 0.33 (37%) in r²SCAN+rVV10, 0.18 (21%) in optB88-vdW and 0.27 (30%) in RPBE. These are too few for a pass.", "A lower arrangement may exist. A fragment that is no step's reactant has seldom had such a start.", "Of 161 random states and tops on covered faces, a search twice as long from another seed found one lower by over 0.1 eV for 29 (18%), by 1.12 eV at most, and only a higher one for 25. It found one for 1 of the 2 that had none.", "In 14 random cases with no spin in the narrower cells, VASP's r²SCAN+rVV10 gave the saddles' heights over their two ends within 0.008 eV of this program's on average (1.0% of their mean size), and 0.04 eV at worst."], "search": "The learned potential PET-MAD relaxed 72 starts, and then 32 changes to the lowest. Some were set aside, as it broke up (7 starts). Another learned potential relaxed the lowest again. DFT relaxed 5 of the proposed structures.", "reaction": "CH4(g) + H2O(g) → CHOH* + 2 H2(g)", "its_energy_eV": {"covered": {"rev-vdW-DF2": 0.76, "r²SCAN+rVV10": 0.91, "optB88-vdW": 0.72, "RPBE": 1.5, "range": "0.78 eV, 80% of their mean size (0.19 eV without RPBE)", "signs": "agree"}}, "in_rev-vdW-DF2": {"bonded": "C to 3 Mo; O to 2 Mo", "bonds_to_the_slab_Å": {"C1–Mo(s)": [2.1, 2.37, 2.41], "O3–Mo(s)": [2.2, 2.4]}, "own_bonds_Å": {"C1–H2": 1.1, "C1–O3": 1.52, "O3–H4": 0.98}, "bader_charge_e": -0.73, "bader_charges_e": {"C1": -0.34, "H2": 0.08, "O3": -1.07, "H4": 0.61}, "work_function_eV": {"the_layer_alone": 5.43, "with_it": 5.32}, "wavenumbers_cm-1": "150 201 297 340 489 516 591 660 1015 1196 2959 3474", "to_the_nearest_spectators_Å": ["H4–F(l) 2.36", "H4–F(l) 2.89", "O3–F(l) 3.07"], "structure_Å": "C1 0.00 0.00 1.53; H2 0.41 -0.38 2.48; O3 -0.49 1.41 1.81; H4 -0.19 1.80 2.67; Mo(s) -1.14 -0.85 -0.01; Mo(s) 1.61 -0.79 -0.02; Mo(s) 0.72 1.72 0.00; Mo(s) -2.06 1.79 0.03; F(l) 2.10 2.08 3.18; F(l) 0.15 4.65 2.35; F(l) -2.90 0.12 3.20"}, "notes": ["So that value says nothing of the layer's effect, and isn't given."], "run_times": ["a search for a fragment's layers with the learned potential PET-MAD (100 atoms): 1,724 s on 16 vCPUs (AMD EPYC).", "anneals by molecular dynamics, and relaxations with a learned potential, and not DFT (80 atoms): 136 s on one shared H100.", "relaxations with a learned potential, and not DFT, 2 runs (80 to 84 atoms): 2 to 3 s each on one shared H100.", "rev-vdW-DF2 relaxation of a slab in our DFT code, 9 runs (80 to 84 atoms): 84 to 397 s each on 16 vCPUs (AMD EPYC, Intel Xeon).", "rev-vdW-DF2 single point on a slab in our DFT code, with a search for lower electronic states, 3 runs (80 to 84 atoms): 33 to 1,013 s each on 16 vCPUs (AMD EPYC, Intel Xeon).", "a search for a fragment's poses with the learned potential PET-MAD (68 atoms): 107 s on 16 vCPUs (AMD EPYC).", "a search for a fragment's poses among spectators with the learned potential PET-MAD (84 atoms): 385 s on 16 vCPUs (AMD EPYC).", "r²SCAN+rVV10 single point on a slab in our DFT code, with a search for lower electronic states, 2 runs (80 to 84 atoms): 118 to 226 s each on 16 vCPUs (AMD EPYC).", "optB88-vdW single point on a slab in our DFT code, with a search for lower electronic states, 2 runs (80 to 84 atoms): 39 to 98 s each on 16 vCPUs (AMD EPYC, Intel Xeon).", "RPBE single point on a slab in our DFT code, with a search for lower electronic states, 2 runs (80 to 84 atoms): 34 to 38 s each on 16 vCPUs (AMD EPYC).", "rev-vdW-DF2 force constants of an adsorbate by finite differences in our DFT code (84 atoms): 299 s on 16 vCPUs (AMD EPYC)."]}